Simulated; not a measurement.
{"formula": "CsNaCeO3", "space_group": "P2_1/m", "property": "refractive index and optical absorption", "method": {"name": "r²SCAN by independent particles, moved to HSE06's gap, without excitons, local fields, phonons or spin–orbit coupling", "program": "dft", "known_error": "In our tests on 54 crystals with direct gaps over 1.2 eV, it missed the refractive index measured below the gap by 3% on average, while Abbe numbers were about a quarter too high, and absorption near the edge was often only half the measured."}, "notes": ["r²SCAN misplaces the f levels of Ce, so the transitions from or to them are unreliable.", "The onsets share the error of HSE06's gap. In our three tests on gaps that end in an empty f level, HSE06 without spin–orbit coupling lay 0 to 1.1 eV above the measured optical gap.", "Coordinates of k are in the reciprocal axes of the conventional cell.", "The remaining notes are on the crystal's structure and ground state.", "The gap in r²SCAN is typically 20 to 30% too narrow, by our tests."], "caution": "Some of these results are doubtful; see the notes after them.", "values": {"refractive_index_at_long_wavelengths": 1.81, "electronic_permittivity": 3.29, "refractive_index_at_589_nm": 1.86, "refractive_index_at_589_nm_by_polarisation": {"at 32° from c": 1.77, "at 51° from a": 1.89, "along b": 1.91}, "birefringence_at_long_wavelengths": 0.126, "birefringence_at_589_nm": 0.143, "abbe_number": 25, "onset_of_direct_absorption_at_1_per_μm_eV": 4.38, "onset_above_band_gap_eV": 0.2, "onset_of_direct_absorption_at_10_per_μm_eV": 4.62, "direct_absorption_at_589_nm_per_μm": 0, "efficiency_of_an_ideal_solar_cell_0.5_μm_thick_by_direct_absorption_percent": 0.0}, "structure": {"cell": {"a": 7.28, "b": 3.672, "c": 9.654, "beta": 108.87}, "sites": [["Cs", "2e", 0.1346, 0.25, 0.1886], ["Na", "2e", 0.8403, 0.25, 0.451], ["Ce", "2e", 0.3742, 0.25, 0.8329], ["O", "2e", 0.0894, 0.25, 0.6737], ["O", "2e", 0.5498, 0.25, 0.2716], ["O", "2e", 0.6718, 0.25, 0.0209]], "relaxed_in": "r²SCAN", "starting_structure": "a calculated one from the Alexandria database"}, "ground_state": {"method": "r²SCAN", "program": "dft", "energy_above_hull_meV_per_atom": 60, "magnetic_order": "none"}, "notes_on_the_results": {"notes": ["Every transition is moved up by 1.67 eV, which makes the least direct gap 4.20 eV, as in HSE06. The band gap in HSE06 is 4.17 eV, and without phonons nothing is absorbed between the two.", "The transition across r²SCAN's least direct gap, at a point near k = (0, 0.07, 0.5), is forbidden or nearly so: its Kane energy 2|p|²/m is under 0.01 eV. No transition at that point up to 3.0 eV higher has a mean Kane energy of 1 eV.", "Some polarisation reaches 1 per μm at 4.36 eV, and at 4.46 eV all of them do, a spread of 0.10 eV. The first polarisation lies along b and the last perpendicular to the ab plane, 90° apart.", "Up to 11 eV, the mean ε₂, smoothed by 0.1 eV, has peaks of 2.6 at 5.0 eV, 2.9 at 6.5 eV and 3.3 at 10.5 eV.", "Spin–orbit coupling, which is left out, narrows the least direct gap by 0.12 eV, and may move the onsets by as much."]}, "run_times": {"this_property": ["HSE06 single point with band energies (12 atoms, 50 k-points, bands at 8 k-points): 2.5 min on 16 vCPUs (Intel Xeon).", "r²SCAN single point with independent-particle optics (12 atoms, 60 k-points, 30-point k-mesh for the optics, 120 bands, k·p interpolation between the k-points): 49 s on 4 vCPUs (Intel Xeon).", "r²SCAN single point with independent-particle optics (12 atoms, 60 k-points, 1 k-point for the optics, 47 empty bands): 19 s on 4 vCPUs (Intel Xeon).", "Together these used 45 vCPU-minutes."]}}